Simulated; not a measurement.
{"formula": "SrPd4Al8", "space_group": "I4/mmm", "property": "relaxed structure and formation energy", "method": {"name": "r²SCAN", "program": "dft", "known_error": "On alloys and other crystals with few anions or none in our tests, it missed measured formation enthalpies by 0.05 eV per atom and volumes by 1.5% on average. Its competing phases and elements may have used any of our builds. Put on one zero, their energies agreed within 0.13 meV per atom in nine of ten, but about one magnetic run in fifty ended in another state."}, "notes": ["A learned potential took the relaxation's first steps, and DFT finished it. No distortion of lower symmetry was looked for, except any that an order of spins or orbitals brings, so the crystal may be unstable against one.", "The hull is built from a list of measured and predicted phases of these elements, in the same method. Most of those were relaxed by a learned potential and then loosely by DFT, which in a few left the potential's cell as it was.", "In our tests the cohesive energies of 22 transition metals missed by 0.4 eV per atom on average, and a compound carries its elements' errors in proportion.", "The states at the Fermi level are averaged over about 0.1 eV.", "A label such as Al1 counts that element's sites, in the structure's order.", "The formation energy is relative to fcc Sr (ferromagnetic in r²SCAN, unlike the real metal; the moments lower that metal by about 8 meV per Sr atom), fcc Pd (ferromagnetic in r²SCAN, unlike the real metal; the moments lower that metal by about 10 meV per Pd atom) and fcc Al.", "Our list of phases has no other structure of this formula, so none was compared."], "values": {"formation_energy_eV_per_atom": -0.674, "energy_above_hull_meV_per_atom": 38, "cohesive_energy_eV_per_atom": 4.28, "band_gap_eV": 0.0, "states_at_fermi_level_per_eV_per_atom": 0.25, "unenhanced_sommerfeld_coefficient_mJ_per_K2_per_mol_of_atoms": 0.59, "density_g_per_cm3": 5.64, "volume_Å3_per_atom": 16.51, "magnetic_order": "none", "dimensions_of_bonding": 3, "is_polar": false, "nearest_neighbours_Å": {"Pd–Al": 2.61, "Al–Al": 2.66, "Sr–Al": 3.12}, "neighbours": {"Sr": "12 Al (4 at 3.12 and 8 at 3.38 Å) and 8 Pd at 3.43 Å", "Pd": "8 Al (4 at 2.61 and 4 at 2.75 Å), 2 Pd at 2.71 Å and 2 Sr at 3.43 Å [icosahedron]", "Al1": "9 Al (5 at 2.66 to 2.93 and 4 at 3.30 Å), 4 Pd at 2.75 Å and 1 Sr at 3.12 Å", "Al2": "4 Pd at 2.61 Å, 6 Al (2 at 2.77, 2 at 2.85 and 2 at 2.93 Å) and 2 Sr at 3.38 Å [distorted icosahedron]"}, "lowest_mixture_of_other_formulas": [{"formula": "SrPd2Al5", "space_group": "Immm", "share_of_atoms": 0.615, "formation_energy_eV_per_atom": -0.655, "structure_is_from": "OQMD"}, {"formula": "Pd2Al3", "space_group": "P-3m1", "share_of_atoms": 0.385, "formation_energy_eV_per_atom": -0.804, "structure_is_from": "the Materials Project"}], "energy_above_that_mixture_meV_per_atom": 38}, "structure": {"cell": {"a": 8.9, "c": 5.418}, "sites": [["Sr", "2a", 0, 0, 0], ["Pd", "8f", 0.25, 0.25, 0.25], ["Al", "8i", 0.3507, 0, 0], ["Al", "8j", 0.2736, 0.5, 0]], "relaxed_in": "r²SCAN", "before_relaxation": {"source": "a calculated one from the Alexandria database", "space_group": "I4/mmm", "cell": {"a": 8.954, "c": 5.464}, "sites": [["Sr", "2a", 0, 0, 0], ["Pd", "8f", 0.25, 0.25, 0.25], ["Al", "8i", 0.3507, 0, 0], ["Al", "8j", 0.2752, 0.5, 0]]}}, "notes_on_the_results": {"notes": ["The relaxed crystal is itself among the listed phases, one from Alexandria.", "No lower state came from starting with parallel spins."]}, "run_times": {"relaxation_and_ground_state": ["The learned potential PET-MAD, first guess at the structure, which DFT may not use (13 atoms): 14 s on 4 vCPUs (Intel Xeon).", "r²SCAN single point, 5 runs (13 atoms): from 9 s (160 k-points, light settings) to 16 s (160 k-points, spin-polarised, light settings) on 4 vCPUs (AMD EPYC), summing to 66 s.", "r²SCAN relaxation (13 atoms, 180 k-points, 4 steps): 10 s on 16 vCPUs (AMD EPYC).", "r²SCAN single point with band energies (13 atoms, 256 k-points, bands at 139 k-points): 11 s on 16 vCPUs (AMD EPYC).", "Together these used 11 vCPU-minutes."]}}